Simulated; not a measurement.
{"formula": "C17H13F3O2S", "space_group": "P-1", "property": "band gap", "method": {"name": "HSE06, without phonons or spin–orbit coupling, but for the values that name the coupling", "program": "dft", "known_error": ""}, "notes": ["Coordinates of k are in the reciprocal axes of the conventional cell."], "structure": {"cell": {"a": 6.083, "b": 9.747, "c": 13.046, "alpha": 76.27, "beta": 86.35, "gamma": 88.94}, "sites": [["C", "2i", 0.004, 0.2298, 0.4447], ["C", "2i", 0.0123, 0.0342, 0.8406], ["C", "2i", 0.0225, 0.2195, 0.1302], ["C", "2i", 0.0601, 0.7483, 0.3743], ["C", "2i", 0.0634, 0.2863, 0.528], ["C", "2i", 0.0896, 0.8272, 0.1611], ["C", "2i", 0.1115, 0.0894, 0.1241], ["C", "2i", 0.1755, 0.8588, 0.5438], ["C", "2i", 0.1932, 0.7691, 0.8288], ["C", "2i", 0.2302, 0.0228, 0.8021], ["C", "2i", 0.2391, 0.807, 0.0858], ["C", "2i", 0.2432, 0.836, 0.3646], ["C", "2i", 0.2522, 0.3826, 0.5123], ["C", "2i", 0.2852, 0.6302, 0.8167], ["C", "2i", 0.2998, 0.8906, 0.4479], ["C", "2i", 0.3189, 0.8923, 0.7971], ["C", "2i", 0.3716, 0.6755, 0.0935], ["H", "2i", 0.1014, 0.2575, 0.3703], ["H", "2i", 0.1224, 0.3138, 0.1038], ["H", "2i", 0.2175, 0.9022, 0.609], ["H", "2i", 0.2315, 0.6052, 0.7447], ["H", "2i", 0.2729, 0.8887, 0.0143], ["H", "2i", 0.2809, 0.0829, 0.0945], ["H", "2i", 0.2294, 0.5443, 0.8827], ["H", "2i", 0.3275, 0.1182, 0.7756], ["H", "2i", 0.3418, 0.8608, 0.2906], ["H", "2i", 0.4432, 0.9582, 0.4372], ["H", "2i", 0.4647, 0.6311, 0.8108], ["H", "2i", 0.4883, 0.885, 0.767], ["H", "2i", 0.5082, 0.4509, 0.4252], ["O", "2i", 0.2844, 0.4546, 0.5761], ["O", "2i", 0.3803, 0.3853, 0.427], ["S", "2i", 0.0058, 0.3165, 0.7357], ["F", "2i", 0.2524, 0.5618, 0.0876], ["F", "2i", 0.476, 0.6385, 0.1843], ["F", "2i", 0.4701, 0.3071, 0.986]], "relaxed_in": "r²SCAN+rVV10", "starting_structure": "a measured one from the Crystallography Open Database"}, "values": {"band_gap_eV": 3.5, "gap_type": "indirect", "valence_top_at": "Γ", "conduction_bottom_at": "zone-boundary point k = (0.5, 0.5, 0)", "least_direct_gap_eV": 3.55, "least_direct_gap_at": "zone-boundary point k = (0.5, 0.5, 0)", "band_gap_with_spin_orbit_eV": 3.5}, "ground_state": {"method": "r²SCAN+rVV10", "program": "dft", "energy_above_hull_meV_per_atom": 220, "band_gap_eV": 2.74, "magnetic_order": "none"}, "notes_on_the_results": {"notes": ["Spin–orbit coupling doesn't change the gap in r²SCAN on this structure, and so is taken not to change HSE06's.", "The remaining notes are on the crystal's structure and ground state.", "Its volume ends 6% smaller than in the measured structure from which it began. The calculation leaves out thermal and zero-point expansion."]}, "run_times": {"this_property": ["HSE06 single point with band energies (72 atoms, 12 k-points, bands at 4 k-points): 65 s on 32 vCPUs (Intel Xeon).", "r²SCAN single point, 2 runs (72 atoms): 13 s (18 k-points) and 50 s (64 k-points) on 16 vCPUs (Intel Xeon).", "r²SCAN single point with band energies, 3 runs (72 atoms, 18 k-points): from 17 s (bands at 30 k-points) to 72 s (bands at 85 k-points) on 16 vCPUs, summing to 2.4 min.", "r²SCAN+SOC single point with band energies (72 atoms, 18 k-points, with a search for the band edges over many further k-points): 37 s on 16 vCPUs (Intel Xeon).", "Together these used 1.7 vCPU-hours.", "Of these, the runs added for a study of the band edges with spin–orbit coupling (methods run: r²SCAN, r²SCAN+SOC) used 65 vCPU-minutes.", "A calculation may also rest on runs that weren't added for it."]}}